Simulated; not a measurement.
{"film": "Co", "face": "Co(0001)", "precursor": "Co(iPr-amd)2", "co_reactants": ["N2O"], "abbreviations": {"HiPr-amd": "N,N'-diisopropylacetamidine, C8H18N2", "iPr-amd": "N,N'-diisopropylacetamidinate, C8H17N2"}, "about": "A calculated cycle of thermal atomic layer deposition (ALD), in growth on one face of the film itself, so it says nothing of nucleation on another material. Its values are calculated, and use a measurement only where they say so. The precursor and the process may never have been tried, and volatility wasn't calculated. * marks an adsorbed species, (g) a gas and (s) a solid. Formulas show which atoms are joined, and no multiple bonds.", "caveat": "In rev-vdW-DF2's tests of this slab with Cl, CO and an adatom, a finer k-mesh than the energies' moved an energy of adsorption by up to 0.02 eV (1.2%), a wider cell (where the site was the same) by 0.01 eV (0.7%), and more held layers by 0.02 eV (0.9%), where the percentages are of those energies' mean size. r²SCAN+rVV10 makes the clean slab a stronger magnet than rev-vdW-DF2 does (1.80 μB an atom against 1.67), and can stand apart on it: counted from CH₄ and H₂, it puts a C atom 0.67 eV higher, against at most 0.13 on the pure metals without spin.", "series": ["Thermal ALD on Co(0001) with N2O, in which the metal's precursor changes", "Thermal ALD on Co(0001) from Co(iPr-amd)2, in which the co-reactant changes", "Thermal ALD from Co(iPr-amd)2 and N2O, in which the film or its face changes"], "conditions": "Co(iPr-amd)2 at 10 Pa for 2 s, then N2O at 100 Pa for 10 s, each followed by 5 s in vacuum.", "method": {"slab": "The slab was cut from the crystal at rev-vdW-DF2's lattice (a = 2.478, c = 4.003 Å), and is 6.0 Å thick, with its lowest 50% of atoms held. It's a magnet in rev-vdW-DF2, with up to 1.7 μB on an atom, and the learned potentials that proposed its structures take no spin.", "dft": "Plane-wave PAW DFT in our DFT code. Each adsorbed fragment and each step was calculated alone on a slab about 11 to 14 Å wide. Learned potentials proposed poses and paths, and rev-vdW-DF2 gave the structures and the adsorbates' harmonic vibrations. r²SCAN+rVV10, optB88-vdW and RPBE are single points on those. optB88-vdW is close kin to rev-vdW-DF2, so their agreement shows little. RPBE has no dispersion, and can leave a molecule unbound on those structures, which acts as a false barrier to its landing, so its kinetics means little for bulky precursors.", "network": "The steps were listed by rule: the loss of each ligand, the scissions of small fragments, chosen transfers of H and of ligands, and the ways to volatile products. A step outside that list may be faster. A metal complex or silane that any of our cycles doses is taken only in the pose in which it lands, even where a step makes it on the face. Some have a form that is lower by 0.2 to about 2 eV, so such a step can be far too slow. A larger ligand breaks down only by the one or two routes that a rough search with the learned potential PET-MAD found easiest, and takes H in one order. That choice matters: for one Ru precursor, adding other cycles' carbon fragments cut the growth 7 to 600 times, and the precursor's own deposition thousands of times.", "rates": "Harmonic transition-state theory, on the adsorbates' own modes less a saddle's lowest, with those under 50 cm⁻¹ raised to that, and ideal gases with their full entropy. There's no tunnelling, and equivalent paths count once. Diffusion and a molecule's landing in its adsorbed state are assumed to have no barrier. An atom joins or leaves a solid, with no barrier, as a bare adatom. On a flat face a lone one usually lies well above the solid, so the last ligand may leave more easily at a real step or island. A metal atom can also do so with one of the face's O, as at a kink, and in a further run with one halogen. Either can give etching, which may or may not be real. Where DFT's layers of a compound film's own elements, or of Al or Zn, gather into islands, atoms also pass straight between those and the solids, which can speed etching as well as growth, though a step's values are a lone adatom's. Other atoms first have to leave theirs.", "simulation": "Our own mean-field rate equations, with 15 sites a nm² and nothing fitted to measurements, ran from the clean face for up to 100 cycles. Residues can go on building up for thousands, so even a growth that isn't marked as still changing may later fall, or stop. By-products never return, one with a metal, Si or B but no C or H leaves no faster than its vapour pressure in that functional allows (where it isn't also a reactant, and the calculated solids and 100 Pa of O2 can make it up; RPBE's is often many powers of ten above the others', and can give false etching), and the face keeps its structure. In a cycle, residues stay on top and block the face, and a solid that their chemical potentials favour is only noted. The precursor was also run by itself, on the steps that all its cycles on this face share, and once more with its metal's carbides, nitrides, oxides and phosphides free to grow and one atomic layer of the film within reach. Any carbon of its own can also become graphite, with no barrier, in a third such run, and in no other. In those three its own O, and its N except on a nitride, are crowded as its other fragments are. No other solid has a surface of its own, so the model can miss the growth of an oxide that ends a real window. The cycles ended sooner only where they repeated exactly, or were very slow to integrate. Any others are marked as still changing if their deposit varied by over 5% plus 0.005 atoms a nm² in the last 30, unless they swing. A swing's mean can depend on the time steps. Bare foreign adatoms that are under 1e-20 a site name no solid, unless the face also holds islands of them, or bare carbon chains.", "crowding": "A fragment's binding weakens as in DFT's layers of it, or of one with the same two or more atoms other than H, and steeply beyond the densest, which a small cell can make too sharp for a large ligand. Any other, and NH3, is raised by the layer's spreading pressure times its van der Waals footprint, and if it's volatile by at most its binding. Any attraction in DFT's layers is left out, unless single atoms gather into islands. A gas with a calculated vapour pressure counts as volatile above 1e-4 Pa, a sharp switch that can itself start or stop the growth. Only this cycle's own layers lend their curves, so another cycle on this face may crowd the same fragment differently. A molecule that may lie on top of the layer takes almost no room, so one that evaporates slowly can pile up past a layer. A metal complex's saddle is raised as its reactants are, and any other by the mean of its two sides. There are no hydrogen bonds between unlike species, so NH3 and H2O are hindered too much. In 5678 of our rev-vdW-DF2 calculations of a fragment or a saddle in a layer of another, made after this rule was chosen, the mean rise was 0.52 eV, and 0.80 eV by this rule, whose mean error was 0.50 eV (77% of the rises' mean size). 40% of those layers were of O, CO, Cl or F, and 75% on pure metals. A full layer can jam, since a step's products need their whole size in it, which can give a false lack of growth. Growth can be very sensitive to those sizes: making one residue 7% smaller cut one cycle's a hundredfold, and giving fragments that differ only in H their own sizes, in place of one, moved some onsets by over 200 K, in several functionals alike. The model also assumes that H crowds only H, that bare metal atoms crowd only each other, that a co-reactant's own O, N, halogen, Si, B, Al or Zn species crowd only each other (but for O beside a halide or oxide precursor), and that all the rest crowd each other. In DFT's layers those groups do crowd each other. The assumption stands in for a real layer's defects and for reactions on top of it, so the groups' amounts can add up to more than a real face holds. One further run has a single group. Where a layer was calculated in two cells, and its lone fragment binds more strongly in the wider one than in the narrower, that gain is left out, as is any smaller repulsion."}, "checks_against_measurements": ["This model missed our pass mark against published processes (70% of each outcome right, and temperatures within 50 K, better than guessing their median and 75% in order). So did an earlier version, whose cases guided its changes. It ran at its own doses, on flat faces, and is fitted to no case, but wasn't built blind to any. Growth counted, self-limited or not, at any temperature that the paper tried, unless one foreign solid stayed favoured. The figures are rev-vdW-DF2's. Its new cases are too few for a pass. Of 6 processes that grew the metal, it grew it in 3, but all of those are just old cases with one more dose. In 6 that grew an oxide or a nitride, it grew no metal, but nothing else either. For 7 precursors, its temperatures of decomposition were a mean 219 K from the published ones (42% of the absolute temperature; +162 K with its sign), or 120 K (23%; +40 K) if their carbon can become graphite, against 85 K for guessing their median. Many of the published ones are only upper bounds, and one is disputed. On the old cases, which are no test of the changes, it grew the metal in 19 of the 24 that did (RPBE in 4, and rev-vdW-DF2 in 2 if every adsorbate crowds every other), and wrongly in 3 of the 11 that didn't. It was off by 78 K (16%; +58 K) in 18 lowest reported temperatures of growth, against 47 K for guessing, and by 267 K (50%; +255 K) in 8 of decomposition, or 126 K (24%; +37 K) with graphite, against 86 K. Temperatures outside 50 to 650 °C count as those ends, and without graphite 9 of the 15 precursors didn't decompose below 650 °C. Most of the processes that grew the metal burn the ligands of Ru, Rh or Ir, and none confirms the model's growth from a chloride, or of a silicide or an aluminide.", "The model also missed our pass mark on published processes for Co, Cu, Ni, Pt, W and four nitrides, with no silicide or aluminide among them. They were listed beforehand, but the model was then changed after runs on closely related cycles, and a few weren't calculated. In rev-vdW-DF2 it grew the metal in 13 of 15 that did (7 if every adsorbate crowds every other, and 4 in RPBE), though two of those were only a Cu precursor's own decomposition. The count stayed at 13 until more of nitrogen's steps were added, which made it 14, but that came after these results had been seen, so the gain is no test. It grew the metal in just 2 of 12 more that had been set aside as poorer tests. It grew a conducting nitride in 2 of 10 that did, and only from 450 °C. Of 28 that gave an oxide, another nitride or nothing, it wrongly grew the conductor in 11 (4 with that crowding), and nothing in 14. With O₂ or O₃ as the only co-reactant, all 12 processes of Co, Cu, Ni and W really gave oxides, but it gave the metal in 7. It was off by a mean 122 K (23% of the absolute temperature; +89 K with its sign) in 11 lowest reported temperatures of growth, most of all on the nitrides, against 79 K for guessing their median. In 11 temperatures of decomposition, many only bounds and none on Cu or Ni, it was off by 264 K (51%; +264 K), or 135 K (26%; +84 K) with graphite, against 66 K. Those figures count as 650 °C the 2 that didn't grow below that, and the 7 that didn't decompose (1 with graphite).", "Against the tabulated enthalpies of 26 whole reactions of 12 precursors (halides, carbonyls and RuO₄), for each molecule of precursor, the mean absolute error was 1.57 eV (47% of the mean size) in rev-vdW-DF2, 1.59 (47%) in r²SCAN+rVV10, 1.94 (57%) in optB88-vdW and 1.76 (52%) in RPBE. Every one was too far uphill in every method, so the methods' spread doesn't show this error. VASP repeated three of them in all but RPBE, and was a further 0.05 to 0.36 eV uphill (2% to 13% of the error). In rev-vdW-DF2, 93 differences between them of over 0.3 eV (5.1 on average) were 15% off, and 95% had the right sign. So rev-vdW-DF2 missed our pass mark (0.5 eV and 15%). For 3 that burn two precursors' ligands, the mean absolute error was 5.53 eV (8.9% of the mean size) in rev-vdW-DF2, 4.46 (7.1%) in r²SCAN+rVV10, 5.67 (9.1%) in optB88-vdW and 4.88 (7.8%) in RPBE. So rev-vdW-DF2 missed our pass mark (the same).", "Against 15 barriers of small molecules on Ru, Rh, Ir and NiAl, derived from measurements (three are those of functionals that match molecular beams, one of them RPBE), the mean absolute error was 0.41 eV (46% of the mean size) in rev-vdW-DF2, 0.50 (55%) in r²SCAN+rVV10, 0.35 (39%) in optB88-vdW and 0.16 (18%) in RPBE. On average rev-vdW-DF2 put the 7 from the gas 0.56 eV (77%) too low, the 5 splittings on the surface 0.29 eV (31%) too low and the 3 recombinations 0.28 eV (22%) too high. In rev-vdW-DF2, 29 differences between them of over 0.2 eV (0.87 on average) were 58% off, and 86% had the right sign. So rev-vdW-DF2 missed our pass mark (0.2 eV and 25%, with differences under 50% off and 85% right in sign). RPBE met it. Trends between faces are barely tested. No measured case had a halogen, a precursor or a large ligand, or was on Mo or a silicide.", "Against 9 binding energies of H, O and small molecules on Ru, Rh and Ir, derived from measurements, the mean absolute error was 0.33 eV (29% of the mean size) in rev-vdW-DF2, 0.49 (43%) in r²SCAN+rVV10, 0.33 (29%) in optB88-vdW and 0.29 (25%) in RPBE. In rev-vdW-DF2, all of them were too strong. RPBE's error is mostly that of NH₃ and two alkanes, which it binds too weakly or not at all. In rev-vdW-DF2, 7 differences between them of over 0.2 eV (0.61 on average) were 25% off, and 100% had the right sign. So rev-vdW-DF2 missed our pass mark (0.2 eV and 25%, with differences under 50% off and 85% right in sign). Trends between faces are barely tested. No measured case had a halogen, a precursor or a large ligand, or was on Mo or a compound."], "this_network": {"fragments": 101, "steps": {"with a saddle": 190, "with no saddle on their lowest proposed path": 2, "with an estimated top": 3, "left out for want of a value": 1}, "layers": 17, "left_out": ["CH3NH2* → CH3* + NH2*"]}, "how_steps_are_given": "Each functional's list is the reaction energy and the barrier (electronic, in eV), and log10 of the rate constant per second at 200, 300 and 400 °C. All are for the bare face, and count from reactants that lie apart, so crowding changes them. A rate is the constant times each reactant's coverage, and a landing's is for one site at its dose's pressure. The bonds and the prefactor are rev-vdW-DF2's, and the prefactor goes with the electronic barrier at 300 °C. The lists of fastest steps rank only scissions, chosen transfers and desorption, and not additions or most other reverse steps, which may be faster.", "cycle": {"simulation": "rev-vdW-DF2's at 350 °C", "outcome": "self-limited growth", "its last cycle's balance for each Co atom, to two figures, without traces but with side reactions, which an endless supply of gas can make huge": "Co(iPr-amd)2(g) + 23 N2O(g) → Co(s) + 0.082 CH3CN(g) + 11 CO2(g) + 4.1 HCN(g) + 0.68 CO(g) + 14 H2(g) + 23 N2(g) + 0.29 H2O(g)", "route": "One closed route along that cycle's net flows, for one unit of Co. Others run beside it, so its net reaction needn't be the balance.", "net": {"reaction": "Co(iPr-amd)2(g) + 24 N2O(g) → Co(s) + 12 CO2(g) + 4 HCN(g) + 15 H2(g) + 24 N2(g)", "electronic energy, and free energy at 200, 300 and 400 °C with each gas at 1 bar, in eV": {"rev-vdW-DF2": [-43.47, -67.81, -71.97, -76.21], "r²SCAN+rVV10": [-43.87, -68.22, -72.38, -76.62], "optB88-vdW": [-45.97, -70.32, -74.48, -78.72], "RPBE": [-47.54, -71.89, -76.05, -80.29]}, "agreement": "The functionals agree on the sign at 300 °C, where they differ by up to 4.08 eV, or 6% of its mean size.", "by_other_methods": {"about": "Enthalpy at 298 K, partly from measurement. The gases and the solid's free atoms are in each method, in Gaussians, with rev-vdW-DF2's vibrations. The atoms condense by their elements' measured enthalpies of sublimation (CRC Handbook, 2000), and a compound forms from its elements in rev-vdW-DF2. It has no spin–orbit coupling, whose lowering of a heavy atom would put deposition further downhill. No rate or simulation uses it. Against the tabulated enthalpies of 12 reductions of gaseous halides and oxides by H₂, the mean absolute error was 0.46 eV (20% of the mean size) in ωB97M-V, 0.55 (23%) in ωB97M(2) and 0.35 (15%) in CCSD(T). So ωB97M-V missed our pass mark (0.5 eV and 15%). On the 26 reactions by which the slabs' methods were checked, the mean absolute error was 0.72 eV (21% of the mean size) in ωB97M-V, 0.85 (25%) in ωB97M(2) and 0.32 (9.4%) in CCSD(T). On the 3 that burn ligands, the mean absolute error was 1.68 eV (2.7% of the mean size) in ωB97M-V, 1.68 (2.7%) in ωB97M(2) and 0.32 (2.1%) in CCSD(T) (on the 1 that gave a value). No scored case had Rh or Ir. The double hybrid ωB97M(2) can break down on Ni and Co complexes: it gives 4.0 eV for Ni(CO)4 → Ni + 4 CO, over twice CCSD(T)'s 1.9. No scored case had Co.", "enthalpy_at_25_°C_eV": {"ωB97M-V": -62.58, "ωB97M(2)": -62.09}}}, "doses": [{"dose": "Co(iPr-amd)2", "sum": "Co(iPr-amd)2(g) → Co(s) + 4 HCN(g) + 15 H2(g) + 12 C*", "steps": [{"step": "Co(iPr-amd)2(g) → Co(iPr-amd)2*", "rev-vdW-DF2": [-3.02, 0.0, 3.6, 3.6, 3.6], "r²SCAN+rVV10": [-3.11, 0.0, 3.6, 3.6, 3.6], "optB88-vdW": [-3.23, 0.0, 3.6, 3.6, 3.6], "RPBE": [1.28, 1.28, -18.5, -16.0, -14.3]}, {"step": "Co(iPr-amd)2* → Co(iPr-amd)* + iPr-amd*", "note": "Its top is the highest of several saddles.", "rev-vdW-DF2": [-0.56, 0.71, 5.1, 6.4, 7.3], "r²SCAN+rVV10": [-0.61, 0.5, 7.5, 8.3, 8.9], "optB88-vdW": [-0.42, 0.79, 4.3, 5.7, 6.7], "RPBE": [-0.76, 1.03, 1.7, 3.6, 4.9], "bonds_at_the_saddle": "Co–N 2.87 Å", "log10_prefactor": 12.7}, {"step": "iPr-amd* → CH3CH(CH2)NC(CH3)NCH(CH3)CH3* + H*", "times": "2", "rev-vdW-DF2": [-0.18, 0.77, 5.5, 6.6, 7.4], "r²SCAN+rVV10": [-0.29, 0.87, 4.4, 5.7, 6.7], "optB88-vdW": [0.01, 0.94, 3.7, 5.1, 6.2], "RPBE": [0.35, 1.31, -0.3, 1.9, 3.4], "bonds_at_the_saddle": "C–H 1.58 Å", "log10_prefactor": 13.4}, {"step": "CH3CH(CH2)NC(CH3)NCH(CH3)CH3* → CH3CH(CH)NC(CH3)NCH(CH3)CH3* + H*", "times": "2", "rev-vdW-DF2": [-0.08, 0.54, 8.9, 9.7, 10.3], "r²SCAN+rVV10": [0.06, 0.83, 5.8, 7.2, 8.1], "optB88-vdW": [-0.08, 0.58, 8.4, 9.3, 10.0], "RPBE": [-0.18, 0.65, 7.7, 8.7, 9.5], "bonds_at_the_saddle": "C–H 1.70 Å", "log10_prefactor": 14.5}, {"step": "CH3CH(CH)NC(CH3)NCH(CH3)CH3* → CH3CH(CH)NC(CH3)NCH(CH2)CH3* + H*", "times": "2", "rev-vdW-DF2": [-0.06, 0.74, 6.5, 7.6, 8.4], "r²SCAN+rVV10": [-0.07, 0.92, 4.6, 6.0, 7.0], "optB88-vdW": [0.13, 0.82, 5.6, 6.9, 7.8], "RPBE": [0.39, 0.95, 4.2, 5.7, 6.8], "bonds_at_the_saddle": "C–H 1.57 Å", "log10_prefactor": 14.1}, {"step": "CH3CH(CH)NC(CH3)NCH(CH2)CH3* → CH3CH(CH)NC(CH3)NCH(CH)CH3* + H*", "times": "2", "rev-vdW-DF2": [-0.2, 0.56, 8.6, 9.4, 10.0], "r²SCAN+rVV10": [-0.4, 0.76, 6.4, 7.6, 8.5], "optB88-vdW": [-0.17, 0.52, 8.9, 9.7, 10.3], "RPBE": [-0.14, 0.48, 9.4, 10.1, 10.6], "bonds_at_the_saddle": "C–H 1.68 Å", "log10_prefactor": 14.3}, {"step": "CH3CH(CH)NC(CH3)NCH(CH)CH3* → CH3CH(C)NC(CH3)NCH(CH)CH3* + H*", "times": "2", "rev-vdW-DF2": [-0.09, 0.48, 9.0, 9.8, 10.3], "r²SCAN+rVV10": [0.47, 0.93, 4.2, 5.8, 6.9], "optB88-vdW": [-0.09, 0.5, 8.8, 9.6, 10.2], "RPBE": [-0.13, 0.51, 8.7, 9.5, 10.1], "bonds_at_the_saddle": "C–H 1.59 Å", "log10_prefactor": 14.0}, {"step": "CH3CH(C)NC(CH3)NCH(CH)CH3* → CH3CH(CH)NC(CH3)N* + CH3CHC*", "times": "2", "rev-vdW-DF2": [-0.54, 0.58, 7.8, 8.8, 9.5], "r²SCAN+rVV10": [-0.9, 0.26, 11.3, 11.6, 11.9], "optB88-vdW": [-0.5, 0.62, 7.4, 8.4, 9.2], "RPBE": [-0.53, 0.82, 5.2, 6.7, 7.7], "bonds_at_the_saddle": "C–N 2.01 Å", "log10_prefactor": 13.9}, {"step": "CH3CH(CH)NC(CH3)N* → CH3CH(C)NC(CH3)N* + H*", "times": "2", "rev-vdW-DF2": [-0.21, 0.53, 8.7, 9.5, 10.1], "r²SCAN+rVV10": [0.38, 0.8, 5.9, 7.2, 8.1], "optB88-vdW": [-0.24, 0.57, 8.3, 9.2, 9.8], "RPBE": [-0.41, 0.62, 7.7, 8.7, 9.4], "bonds_at_the_saddle": "C–H 1.69 Å", "log10_prefactor": 14.2}, {"step": "CH3CH(C)NC(CH3)N* → CH3C(N)N* + CH3CHC*", "times": "2", "rev-vdW-DF2": [-0.18, 0.75, 6.0, 7.3, 8.2], "r²SCAN+rVV10": [-0.38, 0.47, 8.9, 9.7, 10.2], "optB88-vdW": [-0.1, 0.81, 5.3, 6.7, 7.7], "RPBE": [0.06, 1.08, 2.4, 4.3, 5.7], "bonds_at_the_saddle": "C–N 2.04 Å", "log10_prefactor": 13.8}, {"step": "CH3C(N)N* → CH3CN* + N*", "times": "2", "rev-vdW-DF2": [-0.34, 0.81, 5.2, 6.7, 7.7], "r²SCAN+rVV10": [-0.01, 1.06, 2.5, 4.4, 5.8], "optB88-vdW": [-0.33, 0.78, 5.4, 6.8, 7.8], "RPBE": [-0.22, 0.84, 4.9, 6.4, 7.5], "bonds_at_the_saddle": "C–N 1.96 Å", "log10_prefactor": 13.7}, {"step": "CH3CHC* → CH2CHC* + H*", "times": "4", "rev-vdW-DF2": [-0.06, 0.84, 5.1, 6.4, 7.4], "r²SCAN+rVV10": [-0.16, 0.99, 3.6, 5.1, 6.3], "optB88-vdW": [0.1, 0.95, 4.1, 5.5, 6.6], "RPBE": [0.33, 1.13, 2.0, 3.9, 5.2], "bonds_at_the_saddle": "C–H 1.57 Å", "log10_prefactor": 13.9}, {"step": "CH2CHC* → CHCHC* + H*", "times": "4", "rev-vdW-DF2": [-0.05, 0.45, 9.6, 10.2, 10.7], "r²SCAN+rVV10": [0.1, 0.67, 7.3, 8.3, 9.1], "optB88-vdW": [-0.01, 0.5, 9.0, 9.8, 10.3], "RPBE": [0.05, 0.56, 8.4, 9.3, 9.9], "bonds_at_the_saddle": "C–H 1.66 Å", "log10_prefactor": 14.2}, {"step": "CH3CN* → CH2CN* + H*", "times": "2", "rev-vdW-DF2": [0.39, 0.87, 5.1, 6.4, 7.4], "r²SCAN+rVV10": [0.44, 1.07, 2.9, 4.7, 5.9], "optB88-vdW": [0.45, 0.96, 4.0, 5.6, 6.7], "RPBE": [0.56, 1.07, 2.9, 4.6, 5.9], "bonds_at_the_saddle": "C–H 1.60 Å", "log10_prefactor": 14.0}, {"step": "CH2CN* → CHCN* + H*", "times": "2", "rev-vdW-DF2": [0.15, 0.84, 5.3, 6.6, 7.6], "r²SCAN+rVV10": [0.02, 0.94, 4.2, 5.8, 6.8], "optB88-vdW": [0.22, 0.9, 4.6, 6.1, 7.1], "RPBE": [0.3, 0.96, 4.0, 5.6, 6.7], "bonds_at_the_saddle": "C–H 1.59 Å", "log10_prefactor": 14.0}, {"step": "CHCHC* → CHC* + CH*", "times": "4", "rev-vdW-DF2": [-0.07, 0.83, 4.9, 6.4, 7.4], "r²SCAN+rVV10": [-0.01, 0.93, 3.8, 5.5, 6.6], "optB88-vdW": [-0.05, 0.88, 4.4, 5.9, 7.1], "RPBE": [-0.01, 0.91, 4.1, 5.7, 6.8], "bonds_at_the_saddle": "C–C 2.00 Å", "log10_prefactor": 13.7}, {"step": "CHCN* → CN* + CH*", "times": "2", "rev-vdW-DF2": [-0.37, 0.61, 6.1, 7.2, 8.0], "r²SCAN+rVV10": [-0.04, 0.8, 4.1, 5.6, 6.6], "optB88-vdW": [-0.41, 0.58, 6.4, 7.5, 8.2], "RPBE": [-0.31, 0.67, 5.5, 6.7, 7.6], "bonds_at_the_saddle": "C–C 2.24 Å", "log10_prefactor": 12.6}, {"step": "CHC* → CH* + C*", "times": "4", "rev-vdW-DF2": [0.49, 1.36, -1.0, 1.4, 3.2], "r²SCAN+rVV10": [1.23, 1.84, -6.2, -2.9, -0.5], "optB88-vdW": [0.47, 1.36, -1.1, 1.3, 3.1], "RPBE": [0.66, 1.48, -2.4, 0.3, 2.2], "bonds_at_the_saddle": "C–C 1.91 Å", "log10_prefactor": 13.3}, {"step": "CH* → C* + H*", "times": "8", "rev-vdW-DF2": [0.28, 1.03, 3.3, 5.1, 6.3], "r²SCAN+rVV10": [0.4, 1.22, 1.3, 3.4, 4.9], "optB88-vdW": [0.33, 1.09, 2.7, 4.5, 5.9], "RPBE": [0.44, 1.2, 1.6, 3.6, 5.1], "bonds_at_the_saddle": "C–H 1.66 Å", "log10_prefactor": 14.2}, {"step": "CN* + H* → HCN*", "times": "2", "rev-vdW-DF2": [-0.03, 0.89, 4.2, 5.9, 7.0], "r²SCAN+rVV10": [0.04, 1.07, 2.4, 4.3, 5.7], "optB88-vdW": [-0.03, 0.91, 4.0, 5.7, 6.9], "RPBE": [-0.04, 0.91, 4.0, 5.7, 6.9], "bonds_at_the_saddle": "C–H 1.60 Å", "log10_prefactor": 13.7}, {"step": "CH* + N* → HCN*", "times": "2", "rev-vdW-DF2": [0.03, 1.24, -0.1, 2.2, 3.9], "r²SCAN+rVV10": [-0.79, 0.91, 3.4, 5.1, 6.3], "optB88-vdW": [0.06, 1.26, -0.3, 2.0, 3.7], "RPBE": [-0.16, 1.16, 0.8, 3.0, 4.5], "bonds_at_the_saddle": "C–N 1.89 Å", "log10_prefactor": 13.1}, {"step": "HCN* → HCN(g)", "times": "4", "rev-vdW-DF2": [1.91, 1.91, -3.1, 0.4, 2.8], "r²SCAN+rVV10": [2.08, 2.08, -4.9, -1.1, 1.5], "optB88-vdW": [1.76, 1.76, -1.4, 1.7, 3.9], "RPBE": [1.01, 1.01, 6.5, 8.3, 9.5], "log10_prefactor": 17.2}, {"step": "2 H* → H2*, with no saddle by assumption", "times": "15", "note": "Many starts of H2* fell apart as they relaxed on the learned potential PET-MAD, so the simulation lets it split and rejoin with no saddle, beside any path that has one. DFT didn't test that.", "reaction_energy_eV": {"rev-vdW-DF2": 0.81, "r²SCAN+rVV10": 0.94, "optB88-vdW": 0.78, "RPBE": 0.78}}, {"step": "H2* → H2(g)", "times": "15", "rev-vdW-DF2": [0.29, 0.29, 11.6, 12.0, 12.3], "r²SCAN+rVV10": [0.34, 0.34, 11.0, 11.6, 11.9], "optB88-vdW": [0.22, 0.22, 12.4, 12.7, 12.9], "RPBE": [0.02, 0.02, 13.0, 13.1, 13.1], "log10_prefactor": 14.6}, {"step": "CoO(iPr-amd)* → CoO* + iPr-amd*", "rev-vdW-DF2": [0.63, 0.93, 3.2, 4.9, 6.1], "r²SCAN+rVV10": [0.65, 0.95, 3.1, 4.8, 6.0], "optB88-vdW": [0.64, 0.94, 3.2, 4.9, 6.1], "RPBE": [0.58, 1.11, 1.4, 3.4, 4.8], "bonds_at_the_saddle": "Co–N 2.86 Å", "log10_prefactor": 13.1}, {"step": "CoO* → Co(s) + O*, as at a kink, with no saddle by assumption", "reaction_energy_eV": {"rev-vdW-DF2": -1.29, "r²SCAN+rVV10": -0.96, "optB88-vdW": -1.24, "RPBE": -1.21}}, {"step": "Co(iPr-amd)* + O* → CoO(iPr-amd)*", "rev-vdW-DF2": [-0.26, 0.45, 8.9, 9.8, 10.4], "r²SCAN+rVV10": [-0.55, 0.25, 11.1, 11.5, 11.8], "optB88-vdW": [-0.25, 0.42, 9.2, 10.0, 10.6], "RPBE": [-0.15, 0.2, 11.6, 11.9, 12.2], "bonds_at_the_saddle": "Co–O 2.54 Å", "log10_prefactor": 13.7}]}, {"dose": "N2O", "sum": "24 N2O(g) + 12 C* → 12 CO2(g) + 24 N2(g)", "steps": [{"step": "N2O(g) → N2O*", "times": "24", "rev-vdW-DF2": [-0.82, 0.0, 5.1, 5.0, 5.0], "r²SCAN+rVV10": [-0.93, 0.0, 5.1, 5.0, 5.0], "optB88-vdW": [-0.82, 0.0, 5.1, 5.0, 5.0], "RPBE": [0.28, 0.28, -1.3, -0.7, -0.3]}, {"step": "N2O* → N2* + O*", "times": "24", "rev-vdW-DF2": [-2.8, 0.04, 12.1, 12.2, 12.2], "r²SCAN+rVV10": [-2.91, 0.0, 12.9, 12.8, 12.8], "optB88-vdW": [-2.91, 0.04, 12.1, 12.2, 12.2], "RPBE": [-3.05, 0.06, 11.8, 12.0, 12.0], "bonds_at_the_saddle": "N–O 1.44 Å", "log10_prefactor": 12.5}, {"step": "N2* → N2(g)", "times": "24", "rev-vdW-DF2": [0.58, 0.58, 9.7, 10.6, 11.2], "r²SCAN+rVV10": [0.59, 0.59, 9.5, 10.5, 11.1], "optB88-vdW": [0.57, 0.57, 9.7, 10.6, 11.2], "RPBE": [0.12, 0.12, 13.0, 13.1, 13.1], "log10_prefactor": 15.7}, {"step": "C* + O* → CO*", "times": "12", "rev-vdW-DF2": [-0.54, 1.74, -5.0, -1.8, 0.5], "r²SCAN+rVV10": [-0.79, 1.6, -3.5, -0.6, 1.5], "optB88-vdW": [-0.55, 1.76, -5.2, -1.9, 0.4], "RPBE": [-0.97, 1.66, -4.1, -1.0, 1.1], "bonds_at_the_saddle": "C–O 1.80 Å", "log10_prefactor": 13.5}, {"step": "CO* + O* → CO2*", "times": "12", "rev-vdW-DF2": [1.2, 1.43, -2.2, 0.5, 2.4], "r²SCAN+rVV10": [1.07, 1.16, 0.7, 2.8, 4.4], "optB88-vdW": [1.15, 1.41, -2.0, 0.6, 2.5], "RPBE": [0.49, 1.3, -0.8, 1.6, 3.3], "bonds_at_the_saddle": "O–C 1.59 Å", "log10_prefactor": 13.0}, {"step": "CO2* → CO2(g)", "times": "12", "rev-vdW-DF2": [0.16, 0.16, 12.5, 12.6, 12.7], "r²SCAN+rVV10": [0.23, 0.23, 11.7, 12.0, 12.1], "optB88-vdW": [0.21, 0.21, 11.9, 12.1, 12.3], "RPBE": [-0.07, 0.0, 13.0, 13.1, 13.1], "log10_prefactor": 14.0}]}]}, "competing_reactions": {"fastest_steps_of_each_reactant_and_ligand": {"Co(iPr-amd)2*": [{"step": "Co(iPr-amd)2* → Co(iPr-amd)* + iPr-amd*", "values": "as above"}, {"step": "Co(iPr-amd)2* + H* → Co(iPr-amd)* + HiPr-amd*", "note": "Its top is the highest of several saddles.", "rev-vdW-DF2": [-0.19, 0.98, 4.2, 6.0, 7.2], "r²SCAN+rVV10": [0.05, 1.07, 3.2, 5.2, 6.5], "optB88-vdW": [-0.04, 0.98, 4.2, 6.0, 7.2], "RPBE": [-0.2, 0.74, 6.7, 8.0, 9.0], "bonds_at_the_saddle": "Co–N 3.71 Å, N–H 1.45 Å", "log10_prefactor": 14.6}, {"step": "Co(iPr-amd)2* + O* → Co(CH3CH(CH2)NC(CH3)NCH(CH3)CH3)(iPr-amd)* + OH*", "rev-vdW-DF2": [-0.62, 1.09, 2.6, 4.4, 5.6], "r²SCAN+rVV10": [-0.81, 0.92, 4.4, 5.9, 6.9], "optB88-vdW": [-0.47, 1.19, 1.6, 3.5, 4.9], "RPBE": [-0.13, 1.31, 0.3, 2.4, 4.0], "bonds_at_the_saddle": "C–H 1.42 Å, H–O 1.23 Å", "log10_prefactor": 14.0}, {"step": "Co(iPr-amd)2* → Co(iPr-amd)2(g)", "rev-vdW-DF2": [3.02, 3.02, -10.8, -5.1, -1.2], "r²SCAN+rVV10": [3.11, 3.11, -11.7, -5.9, -1.8], "optB88-vdW": [3.23, 3.23, -12.9, -6.9, -2.7], "RPBE": [-1.28, 0.0, 13.0, 13.1, 13.1], "log10_prefactor": 21.4}], "N2O*": [{"step": "N2O* → N2* + O*", "values": "as above"}, {"step": "N2O* → NO* + N*", "rev-vdW-DF2": [-1.77, 0.32, 9.4, 10.0, 10.4], "r²SCAN+rVV10": [-1.06, 0.68, 5.6, 6.8, 7.7], "optB88-vdW": [-1.74, 0.32, 9.4, 10.0, 10.4], "RPBE": [-1.63, 0.38, 8.7, 9.4, 9.9], "bonds_at_the_saddle": "N–N 1.75 Å", "log10_prefactor": 12.8}, {"step": "N2O* → N2O(g)", "rev-vdW-DF2": [0.82, 0.82, 7.7, 9.2, 10.2], "r²SCAN+rVV10": [0.93, 0.93, 6.4, 8.2, 9.3], "optB88-vdW": [0.82, 0.82, 7.7, 9.2, 10.2], "RPBE": [-0.28, 0.0, 13.0, 13.1, 13.1], "log10_prefactor": 16.4}], "iPr-amd*": [{"step": "iPr-amd* → CH3CH(CH2)NC(CH3)NCH(CH3)CH3* + H*", "values": "as above"}, {"step": "iPr-amd* + O* → CH3CH(CH2)NC(CH3)NCH(CH3)CH3* + OH*", "rev-vdW-DF2": [0.13, 1.46, -1.5, 0.9, 2.5], "r²SCAN+rVV10": [-0.17, 1.28, 0.4, 2.4, 3.9], "optB88-vdW": [0.3, 1.61, -3.1, -0.5, 1.4], "RPBE": [0.6, 1.95, -6.7, -3.4, -1.1], "bonds_at_the_saddle": "C–H 1.51 Å, H–O 1.19 Å", "log10_prefactor": 13.7}]}, "the_precursor_alone": {"about": "One dose and purge of the precursor on the clean face at 400 °C, in rev-vdW-DF2's simulation.", "gases_given_off_less_taken_up_per_nm2": {"H2(g)": 14, "HCN(g)": 3.7, "Co(iPr-amd)2(g)": -0.97, "CH3CN(g)": 0.11, "HiPr-amd(g)": 0.014}, "left_on_each_nm2": {"C*": 11, "C2*": 0.18, "CN*": 0.071}, "one_of_its_routes": "Co(iPr-amd)2(g) → Co(s) + 4 HCN(g) + 15 H2(g) + 12 C*", "steps": [{"step": "Co(iPr-amd)2(g) → Co(iPr-amd)2*", "values": "as above"}, {"step": "Co(iPr-amd)2* → Co(iPr-amd)* + iPr-amd*", "values": "as above"}, {"step": "Co(iPr-amd)* → Co* + iPr-amd*", "rev-vdW-DF2": [0.1, 0.55, 6.9, 7.9, 8.6], "r²SCAN+rVV10": [0.1, 0.55, 6.8, 7.8, 8.5], "optB88-vdW": [0.12, 0.57, 6.7, 7.7, 8.4], "RPBE": [0.16, 0.85, 3.7, 5.3, 6.4], "bonds_at_the_saddle": "Co–N 2.61 Å", "log10_prefactor": 12.7}, {"step": "iPr-amd* → CH3CH(CH2)NC(CH3)NCH(CH3)CH3* + H*", "times": "2", "values": "as above"}, {"step": "CH3CH(CH2)NC(CH3)NCH(CH3)CH3* → CH3CH(CH)NC(CH3)NCH(CH3)CH3* + H*", "times": "2", "values": "as above"}, {"step": "CH3CH(CH)NC(CH3)NCH(CH3)CH3* → CH3CH(CH)NC(CH3)NCH(CH2)CH3* + H*", "times": "2", "values": "as above"}, {"step": "CH3CH(CH)NC(CH3)NCH(CH2)CH3* → CH3CH(CH)NC(CH3)NCH(CH)CH3* + H*", "times": "2", "values": "as above"}, {"step": "CH3CH(CH)NC(CH3)NCH(CH)CH3* → CH3CH(C)NC(CH3)NCH(CH)CH3* + H*", "times": "2", "values": "as above"}, {"step": "CH3CH(C)NC(CH3)NCH(CH)CH3* → CH3CH(CH)NC(CH3)N* + CH3CHC*", "times": "2", "values": "as above"}, {"step": "CH3CH(CH)NC(CH3)N* → CH3CH(C)NC(CH3)N* + H*", "times": "2", "values": "as above"}, {"step": "CH3CH(C)NC(CH3)N* → CH3C(N)N* + CH3CHC*", "times": "2", "values": "as above"}, {"step": "CH3C(N)N* → CH3CN* + N*", "times": "2", "values": "as above"}, {"step": "CH3CHC* → CH2CHC* + H*", "times": "4", "values": "as above"}, {"step": "CH2CHC* → CHCHC* + H*", "times": "4", "values": "as above"}, {"step": "CH3CN* → CH2CN* + H*", "times": "2", "values": "as above"}, {"step": "CH2CN* → CHCN* + H*", "times": "2", "values": "as above"}, {"step": "CHCHC* → CHC* + CH*", "times": "4", "values": "as above"}, {"step": "CHCN* → CN* + CH*", "times": "2", "values": "as above"}, {"step": "CHC* → CH* + C*", "times": "4", "values": "as above"}, {"step": "CH* → C* + H*", "times": "8", "values": "as above"}, {"step": "CN* + H* → HCN*", "times": "2", "values": "as above"}, {"step": "CH* + N* → HCN*", "times": "2", "values": "as above"}, {"step": "HCN* → HCN(g)", "times": "4", "values": "as above"}, {"step": "2 H* → H2*, with no saddle by assumption", "times": "15", "values": "as above"}, {"step": "H2* → H2(g)", "times": "15", "values": "as above"}, {"step": "Co* → Co(s)", "reaction_energy_eV": {"rev-vdW-DF2": -1.03, "r²SCAN+rVV10": -0.95, "optB88-vdW": -0.98, "RPBE": -0.94}}]}, "by_thermodynamics": {"about": "Each reactant's most favourable overall reaction by itself or with the film, whatever its rate, among the calculated solids and this network's gases, by rev-vdW-DF2's free energy at 300 °C.", "Co(iPr-amd)2": {"reaction": "Co(iPr-amd)2(g) → Co(s) + 15/2 C(s) + 2 N2(g) + 17/2 CH4(g)", "electronic energy, and free energy at 200, 300 and 400 °C with each gas at 1 bar, in eV": {"rev-vdW-DF2": [-4.5, -11.55, -12.83, -14.09], "r²SCAN+rVV10": [-3.9, -10.94, -12.23, -13.49], "optB88-vdW": [-4.57, -11.61, -12.9, -14.16], "RPBE": [-5.61, -12.66, -13.94, -15.2]}, "agreement": "The functionals agree on the sign at 300 °C, where they differ by up to 1.71 eV, or 13% of its mean size."}, "N2O": {"reaction": "3/4 Co(s) + N2O(g) → 1/4 Co3O4(s) + N2(g)", "electronic energy, and free energy at 200, 300 and 400 °C with each gas at 1 bar, in eV": {"rev-vdW-DF2": [-2.32, -2.25, -2.23, -2.21], "r²SCAN+rVV10": [-2.92, -2.85, -2.83, -2.81], "optB88-vdW": [-2.59, -2.52, -2.5, -2.48], "RPBE": [-1.91, -1.84, -1.82, -1.8]}, "agreement": "The functionals agree on the sign at 300 °C, where they differ by up to 1.01 eV, or 43% of its mean size."}}, "decomposition_in_the_gas": {"method": "Single points in Gaussian bases in our DFT code, on PBE0-D3(BJ) structures, for the single steps that a search with the learned potential OrbMol-v2 found likeliest. Saddles have transition-state theory's rates, and bonds that break without one a ceiling, from rejoining at every collision. The rates are for 10 Pa of the vapour in 100 Pa of N2, and are forward ones alone, so less is lost where the products rejoin. Surfaces, chains and routes of several steps aren't counted, and can be far faster. Against 5 measured rates of silanes' and aluminium alkyls' eliminations at high pressure, the rates were off by a mean factor of 18.1 in ωB97M-V, 19.8 in PBE0-D3(BJ) and 86.0 in r²SCAN-D4. As free-energy barriers, in ωB97M-V, 8 differences between them of over 0.2 eV (0.68 on average) were 29% off, and 100% had the right sign. So ωB97M-V missed our pass mark (tenfold, with differences under 50% off and 85% right in sign). No transition metal's rate was checked, nor the slowing at low pressure. These rates aren't in the simulation.", "Co(iPr-amd)2": {"fastest_at_400_°C": "Co(iPr-amd)2 → CoH(iPr-amd) + CH3CH(CH3)NC(CH3)NC(CH3)CH3", "log10 of the calculated channels' forward rate per second at 200, 300 and 400 °C": {"ωB97M-V": [-5.5, -2.3, 0.0], "PBE0-D3(BJ)": [-6.2, -1.9, 0.3], "r²SCAN-D4": [-5.7, -0.9, 1.3], "ωB97M(2)": [-6.5, -2.5, -0.1]}}, "N2O": {"fastest_at_400_°C": "N2O → N2 + O", "doubts": ["Some of these results are doubtful; see the notes after them."], "log10 of a ceiling on the calculated channels' forward rate per second at 200, 300 and 400 °C": {"ωB97M-V": [-8.2, -5.2, -3.2], "PBE0-D3(BJ)": [-12.3, -8.5, -5.9], "r²SCAN-D4": [-14.2, -10.2, -7.3], "ωB97M(2)": [-8.5, -5.5, -3.4], "CCSD(T)": [-7.4, -4.6, -2.6]}, "notes_on_the_results": {"doubts": ["The fastest channel, N2O → N2 + O, needs a change of spin, so its real rate may be lower by many powers of ten."]}}}}, "simulated_growth": {"about": "Simulated every 25 °C. Growth is the metal's atoms a nm² in the last cycle, and counts from 0.15. It's unlimited, as in chemical vapour deposition, if it's over 30 or if a dose of the precursor by itself still deposits over a quarter as much after 200 to 1,900 s of it, on the shared steps, which lack any traps or routes that this cycle's add. That deposit may then still be changing, by tenfold or more. What one reactant deposits otherwise is named at about that share, and etching is a net loss of the metal. Such rates assume an endless supply of gas. Self-limited growth needn't be saturated, since the cycle may clear the residues that stop a reactant by itself. A window is where growth is self-limited, the metal's share of the deposit is within 9 at.% of the film's, the precursor doesn't go on depositing with its residues, and no foreign solid is named. One is named only if it's favoured at the end of every dose (in unlimited growth, of the precursor's), among the elements and the incomplete set of compounds, nearly all binary, that were calculated. The face also has to hold over one atom a nm² of each of its foreign elements, even if only in whole ligands, so a solid may be favoured within a window too. Of several, the one that gains most for each of its atoms is named, though another may be more stable. Wherever growth passed those tests as self-limited, up to five cycles were also run with the precursor's dose 100 times as long, and likewise with that of any co-reactant with Al or Zn. The precursor's part of a deposit is its metal, and that co-reactant's is all the rest. Unless that part was then under 4.5 atoms a nm², or under 7.5 times the usual growth, whole runs followed with the dose 10 and 100 times as long, and one that swings gives its mean. A rise from one length to the next is steep if each usual dose's length adds over 0.15 atoms a nm², and over a quarter of the usual growth. Growth doesn't count as self-limited where that part passes 45 atoms a nm² (80 for the precursor on a metal, with a co-reactant of Si or B, or with one of Al or Zn where the precursor alone deposits under 0.15) with or after a steep rise, even if it then levels off. Where the hundredfold dose gave under 45, but over 13.5 and over 22.5 times the usual growth, a dose 1,000 times as long was run too, which counts only if its own rise is steep. All those runs start from the clean face, which a longer dose can poison sooner, so a rise can be missed. The amounts are given up to 400 °C, and not for the further runs. All four functionals put every checked deposition from a halide, a carbonyl or RuO4 too far uphill, by about half of its enthalpy's mean size, so a lack of growth, or etching, may be false even where they agree.", "doubt": "With no Hubbard U, rev-vdW-DF2 forms CoO from its elements with a static energy of -1.58 eV, 32% less in size than r²SCAN+rVV10's -2.33, so it may miss an oxide. As the precursor lands, a ligand already lets go of much of its hold on the metal, so its binding includes that, and its first barriers aren't those of the whole molecule. Whether a search finds such a form is partly chance, and can make similar precursors' binding differ by over 2 eV. The precursor's carbon has no sink in the model's main runs, so any that stays shuts the face, and limits the growth by assumption. A lack of deposition by the precursor alone, or a window's upper end, is therefore no sign that it's stable. In the other limit, if its carbon can also become graphite with no barrier, which may be too easy, the precursor alone first goes on depositing at 375 °C in rev-vdW-DF2. Only bare C atoms and chains become graphite, so any other fragments can jam the face, and delay that by over 100 K. Each functional takes free Co(iPr-amd)2 at its own lowest spin, with 1 unpaired electron in rev-vdW-DF2, but 3 in r²SCAN+rVV10 and 3 in RPBE. On the face they all began from rev-vdW-DF2's spin, so one that favours another may bind it too weakly, by up to several tenths of an eV. Near or below the simulated amounts of C*, DFT's layers rebuild the face or react, so their saturation is unsure, and a real face may go on reacting. Whether rev-vdW-DF2 has a window rests on which adsorbates are assumed to crowd each other.", "rev-vdW-DF2": {"outcomes": {"50 to 200 °C": "no growth of Co, with solid C favoured", "225 °C": "no growth of Co, with solid Co3O4 favoured", "250 to 275 °C": "self-limited growth, with solid C favoured", "300 to 650 °C": "self-limited growth"}, "°C": [100, 150, 200, 250, 300, 350, 400], "Co in a cycle": [0, 0, 0, 0.41, 1.1, 1.2, 1.3], "Co from the precursor alone, with no sink for its carbon": [0, 0, 0, 0, 0, 0, 0], "Co from the precursor alone, if its residues can form solids, and its carbon graphite, with no barrier": [0.0096, 0, 0, 0, 0.016, 0.1, 0.6], "C left in broken ligands by its first dose": [10, 9.6, 8.4, 8.7, 10, 12], "at_225_°C_where_the_cycles_give_no_growth": {"left_on_each_nm2": {"O*": 12, "CoO(iPr-amd)*": 1.6, "CN*": 0.19}, "most_limiting_step": "The face is still slowly filling with C, of which the doses remove less than they bring."}}, "r²SCAN+rVV10": {"outcomes": {"50 to 200 °C": "no growth of Co, with solid C favoured", "225 to 275 °C": "self-limited growth, with solid C favoured", "300 to 650 °C": "self-limited growth"}, "°C": [100, 150, 200, 250, 300, 350, 400], "Co in a cycle": [0, 0, 0, 0.6, 1.1, 1.1, 1.0], "Co from the precursor alone, with no sink for its carbon": [0, 0, 0, 0, 0, 0, 0], "Co from the precursor alone, if its residues can form solids, and its carbon graphite, with no barrier": [0, 0.03, 0.31, 2.1, 6.9, 28, 120], "C left in broken ligands by its first dose": [10, 8.7, 6.2, 7.0, 8.8, 9.4, 9.5], "at_200_°C_where_the_cycles_give_no_growth": {"left_on_each_nm2": {"O*": 12, "CN*": 1.5, "CoO(iPr-amd)*": 1.2, "CH3C(O)N*": 0.053}}}, "optB88-vdW": {"outcomes": {"50 to 175 °C": "no growth of Co, with solid C favoured", "200 to 225 °C": "no growth of Co, with solid Co3O4 favoured", "250 °C": "self-limited growth, with solid C favoured", "275 to 650 °C": "self-limited growth"}, "°C": [100, 150, 200, 250, 300, 350, 400], "Co in a cycle": [0, 0, 0, 0.93, 1.4, 1.5, 1.6], "Co from the precursor alone, with no sink for its carbon": [0, 0, 0, 0, 0, 0, 0], "Co from the precursor alone, if its residues can form solids, and its carbon graphite, with no barrier": [0.018, 0.026, 0.0083, 0, 0.018, 0.12, 0.72], "earlier_cycles_that_did_grow_where_the_last_doesn't,_if_ten_or_more": {"225 °C": 17}, "C left in broken ligands by its first dose": [10, 9.6, 9.4, 9.1, 8.8, 10, 12], "at_225_°C_where_the_cycles_give_no_growth": {"left_on_each_nm2": {"O*": 12, "CoO(iPr-amd)*": 1.6}, "most_limiting_step": "Co(iPr-amd)* → Co* + iPr-amd*, in the dose and purge of N2O. Its barrier on the bare face is 0.57 eV. Made ten times faster both ways, it raises the growth a few cycles later from 5.6e-07 to 5.6e-06, the most of 1 tried that pile up no residue. Over the last 20 of 200 more cycles the mean growth is 1e-06 with that haste, and 1.1e-07 without. It makes a bare adatom, which real growth may not need."}}, "RPBE": {"outcomes": {"50 to 650 °C": "no growth of Co"}, "°C": [100, 150, 200, 250, 300, 350, 400], "Co in a cycle": [0, 0, 0, 0, 0, 0, 0], "Co from the precursor alone, with no sink for its carbon": [0, 0, 0, 0, 0, 0, 0], "Co from the precursor alone, if its residues can form solids, and its carbon graphite, with no barrier": [0, 0, 0, 0, 0, 0, 0], "C left in broken ligands by its first dose": [0, 0, 0, 0, 0, 0, 0], "at_400_°C_where_the_cycles_give_no_growth": {"left_on_each_nm2": {"O*": 5.6}}}, "rev-vdW-DF2, if every adsorbate crowds every other": {"50 to 175 °C": "no growth of Co, with solid C favoured", "200 to 650 °C": "no growth of Co, with solid Co3O4 favoured"}}, "one_simulated_cycle": {"about": "Cycle 7 of rev-vdW-DF2's simulation at 350 °C, on each nm². Only the largest amounts are given.", "doses": [{"dose": "Co(iPr-amd)2", "gases_given_off_less_taken_up": {"H2(g)": 18, "HCN(g)": 5.1, "CO2(g)": 3.0, "Co(iPr-amd)2(g)": -1.2, "CO(g)": 0.78, "H2O(g)": 0.36, "CH3CN(g)": 0.1}, "left_after_its_purge": {"C*": 11, "O*": 3.9, "N*": 0.56, "C2*": 0.17}}, {"dose": "N2O", "gases_given_off_less_taken_up": {"N2O(g)": -28, "N2(g)": 28, "CO2(g)": 11, "CO(g)": 0.062, "NO(g)": 0.014}, "left_after_its_purge": {"O*": 11, "CN*": 0.85}}]}, "simulated_window_up_to_400_°C": {"rev-vdW-DF2": "300 to 400 °C", "r²SCAN+rVV10": "300 to 400 °C", "optB88-vdW": "275 to 400 °C", "RPBE": "none", "agreement": "The functionals disagree on whether there is one.", "rev-vdW-DF2, if every adsorbate crowds every other": "none", "rev-vdW-DF2, if the steps whose tops weren't found have no barrier": "300 to 400 °C", "what the precursor's own deposition leaves of each window if its carbon can also become graphite with no barrier": {"rev-vdW-DF2": "300 to 375 °C", "r²SCAN+rVV10": "none", "optB88-vdW": "275 to 375 °C"}, "caveat": "Within rev-vdW-DF2's window, a long dose of the precursor by itself favours solid C. It might go on decomposing on that solid, which the model can't show, so a real window may end far lower.", "solids_within_a_cycle": "At 350 °C rev-vdW-DF2 favours solid C after Co(iPr-amd)2, by 0.72 eV an atom; and Co3O4 after N2O, by 0.19 eV an atom. The model keeps such atoms on top, for another dose to remove, so a real film may be less pure, or that solid.", "self-limited growth, without the window's other conditions": {"rev-vdW-DF2": "250 to 400 °C", "r²SCAN+rVV10": "225 to 400 °C", "optB88-vdW": "250 to 400 °C", "RPBE": "none"}}}